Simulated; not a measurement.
{"formula": "Ag4InGa3", "space_group": "Imm2", "property": "plasma frequency and Fermi velocity", "method": {"name": "r²SCAN", "program": "The DFT code and BoltzTraP2 26.3.1", "known_error": "In our tests on 28 metals, its plasma frequencies missed the measured ones by 13% in the median and were mostly too high, most of all in the magnets Fe and FeSn, at 1.7 and 2.6 times the measured."}, "notes": ["BoltzTraP2 interpolated the bands from 1586 irreducible k-points. The sums over the Fermi surface are at 300 K, without spin–orbit coupling. The plasma frequency is Drude's, unscreened. All electrons are taken to have one mean free path λ, which isn't calculated. Correlations that make electrons heavier are left out."], "values": {"plasma_frequency_eV": 6.75, "rms_fermi_velocity_1e5_m_per_s": 9.88, "resistivity_times_mean_free_path_1e-16_ohm_m2": 11.3, "lowest_plasma_frequency_eV": 5.57, "highest_plasma_frequency_eV": 7.51, "resistivity_times_mean_free_path_along_best_axis_1e-16_ohm_m2": 9.17, "resistivity_times_mean_free_path_along_worst_axis_1e-16_ohm_m2": 15.8}, "structure": {"cell": {"a": 5.836, "b": 9.883, "c": 5.181}, "sites": [["Ag", "4c", 0.2494, 0, 0], ["Ag", "4d", 0, 0.2494, 0.2305], ["In", "2a", 0, 0, 0.5073], ["Ga", "2b", 0, 0.5, 0.024], ["Ga", "4d", 0, 0.278, 0.7318]], "relaxed_in": "r²SCAN", "starting_structure": "a calculated one from the Alexandria database"}, "ground_state": {"method": "r²SCAN", "program": "dft", "energy_above_hull_meV_per_atom": 120, "magnetic_order": "none"}, "notes_on_the_results": {"notes": ["The plasma frequency is 7.51 eV along b, 7.01 along a and 5.57 along c, with a root mean square of 6.75. On their own k-mesh, these sums have 0.33 states per eV and atom at the Fermi level.", "The resistivity times λ is 9.17 × 10⁻¹⁶ Ω m² along b, 10.6 along a and 15.8 along c, with a harmonic mean of 11.3."]}, "run_times": {"this_property": ["r²SCAN single point with band energies (8 atoms, 300 k-points, bands at 102 k-points): 37 s on 4 vCPUs (Intel Xeon).", "r²SCAN single point with band energies, 7 runs (8 atoms, 300 k-points): from 11 s (bands at 258 k-points) to 48 s (bands at 593 k-points) on 16 vCPUs, summing to 2.6 min.", "BoltzTraP2, band interpolation and Boltzmann transport, 4 runs (8 atoms, 5 bands): from 10 s (102 irreducible k-points) to 20 s (1,586 irreducible k-points) on 4 vCPUs (AMD EPYC), summing to 51 s.", "Together these used 47 vCPU-minutes."]}}